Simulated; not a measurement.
{"formula": "Co2Ge3Te3", "space_group": "R-3", "property": "point defect", "of": {"defect": "F on Te's site", "site": ["Te", "18f", 0.018, 0.1791, 0.3344]}, "method": {"name": "r²SCAN supercell at one k-point, searched from several starting structures in PBEsol, corrected for its size, and set against HSE06's band edges", "program": "VASP 6.6.1, with our DFT code for the band edges and the permittivity, and pydefect 0.10.1 for the correction", "known_error": "Twenty donors' levels were 0.15 eV from measured ones on average, but the seven deeper than 0.1 eV were 0.4 off and the worst 1.4; formation energies were 0.5 eV off for Schottky and Frenkel pairs, nearly all in halides, and a like calculation of neutral oxygen vacancies was 0.8 eV off."}, "notes": ["F₂ is taken as no richer than at 1000 K and 1 bar, and all else is at 0 K.", "Only the nearest neighbours are listed, so longer bonds may be left out. HSE06 may make the gap of a non-magnetic compound of Co far too wide, as it does pyrite's by over 1 eV, so levels may lie nearer one edge or both than is given. The edges' error also passes into the formation energies of charged states, and of those with a shallow or localised carrier."], "caution": "Some of these results are doubtful; see the notes after them.", "values": {"host_band_gap_eV": 1.1, "stable_charges": [1, 0], "further_charges_may_be_stable": true, "transition_levels": [{"charges": "+1/0", "above_valence_band_eV": 1.08, "below_conduction_band_eV": 0.02, "kind": "shallow donor"}], "formation_energy_with_fermi_level_at_valence_band_top_eV": {"+1": 1.64, "0": 2.73}, "formation_energy_with_fermi_level_in_mid_gap_eV": 2.19, "growth_for_these_energies": {"favours_the_defect": "most", "chemical_potentials_from_elements_at_0_K_eV": {"F": -3.32, "Te": -0.25}, "in_equilibrium_with": ["elemental Ge", "solid CoGe (structure by analogy)", "solid CoGeF₆ (structure by analogy)"]}}, "structure": {"cell": {"a": 12.328, "c": 15.104}, "sites": [["Co", "6c", 0, 0, 0.2444], ["Co", "18f", 0.0013, 0.499, 0.2472], ["Ge", "18f", 0.0052, 0.8407, 0.1609], ["Ge", "18f", 0.0509, 0.782, 0.4488], ["Te", "18f", 0.018, 0.1791, 0.3344], ["Te", "18f", 0.0545, 0.601, 0.6014]], "relaxed_in": "r²SCAN", "starting_structure": "a calculated one from the Materials Project"}, "ground_state": {"method": "r²SCAN", "program": "our DFT code", "energy_above_hull_meV_per_atom": 0, "magnetic_order": "none"}, "notes_on_the_results": {"notes": ["Charges from +1 to −1 were calculated, in a supercell of 64 atoms whose images lie 12.3 Å apart. There, at one mean-value k-point, away from Γ, VASP relaxed eleven defect structures with PBEsol, and then, with r²SCAN, the best at each charge that the defect held. A relaxation stops, often at its first step in the second functional, once it is predicted to gain under 4 meV more in the first or 8 meV in the second, and that gain is counted. One that runs out of steps may have up to 50 meV left. The size correction (after Kumagai and Oba) uses a static permittivity of 30. Of two sites it is on the one that is lowest at a charge of +1, by 0.02 eV in PBEsol. Its other charges were started only there, and on another site its levels may differ.", "Aligned by the mean electrostatic potential, HSE06's valence-band top lies 0.13 eV below r²SCAN's, and its conduction-band bottom 0.28 eV above r²SCAN's, whose gap is 0.68 eV with the supercell's settings. These values leave out spin–orbit coupling, which narrows the ground state's gap by 0.02 eV. Unless it is said below, a deep level stays put while those edges move, so its depth changes by that edge's shift.", "The level (+1/0) is shallow: no deeper state of its electron was found by a search that began in PBEsol, and a hydrogen-like model with a calculated band mass of 1.1 free-electron masses binds it by roughly 0.016 eV.", "At a charge of +1, it has 2 Co at 2.08 to 2.51 Å, where Te had 2 Co at 2.51 to 2.55 Å and 2 Ge at 2.75 to 2.93 Å (of which 2 Ge are now 2.97 to 3.70 Å away), and lies 0.5 Å off the site.", "This method can miss carriers that trap themselves on low-spin Co in its oxides, so it may miss one on Co here, and a shallow level may in truth be deep. At a charge of −1 the extra electrons spread widely from each of the search's usual starting structures that settled in PBEsol, whose conduction band lies too low. So four distorted starting structures were relaxed again at a k-point where that band lies 0.10 eV higher. None gave a settled structure with those electrons localised in the gap. A DX centre isn't ruled out.", "The remaining notes are on the crystal's structure and ground state.", "Without spin–orbit coupling, a narrow gap in r²SCAN of a compound of Sb, Te, Hg or Tl can be too wide as well as too narrow."]}, "run_times": {"this_property": ["Our DFT code, HSE06 single point with band energies (32 atoms, 3×3×3 k-mesh, bands at 4 k-points): 8.6 min on 32 vCPUs (AMD EPYC).", "Our DFT code, HSE06 single point (32 atoms, 3×3×3 k-mesh): 4.8 min on 32 vCPUs (AMD EPYC).", "Our DFT code, r²SCAN single point with band energies (32 atoms, 32 k-points, bands at 4 k-points): 13 s on 16 vCPUs (AMD EPYC).", "Our DFT code, r²SCAN DFPT Γ-point phonons, permittivity and Born charges with their ground state (32 atoms, 54 k-points, further k-points of its own for the field's response): 16 min on 16 vCPUs (AMD EPYC).", "pydefect, finite-size charge corrections, 10 runs: 2 to 3 s each on 4 vCPUs, summing to 25 s.", "Its runs, timed or not, include those on the perfect crystal, and any on an element, but not those behind its hull of competing phases."]}}